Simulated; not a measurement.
{"formula": "Ba2HfSe4", "space_group": "I4/mmm", "property": "band gap under pressure", "method": {"name": "r²SCAN+rVV10, from cells of slightly less and more volume with the shape and atoms relaxed, at 0 K", "program": "dft", "known_error": "In our tests of r²SCAN on nine mostly stiff crystals without moments, the gap's dE/d ln V was on average 1.0 eV from the measured one and its dE/dP 7 meV per GPa, though a soft crystal's error per GPa can be many times that."}, "notes": ["The slopes leave out spin–orbit coupling, which can change them."], "caution": "The crystal's structure or ground state is in some doubt; see the notes after the results.", "values": {"gap_slope_with_pressure_meV_per_GPa": -27.6, "gap_slope_with_log_volume_eV": 1.51, "least_direct_gap_slope_with_log_volume_eV": 2.57, "hydrostatic_bulk_modulus_GPa": 54.5}, "structure": {"cell": {"a": 5.135, "c": 16.347}, "sites": [["Ba", "4e", 0, 0, 0.3585], ["Hf", "2a", 0, 0, 0], ["Se", "4c", 0, 0.5, 0], ["Se", "4e", 0, 0, 0.1643]], "relaxed_in": "r²SCAN+rVV10", "starting_structure": "a calculated one from the Alexandria database"}, "ground_state": {"method": "r²SCAN+rVV10", "program": "dft", "energy_above_hull_meV_per_atom": 40, "band_gap_eV": 0.8, "band_gap_with_spin_orbit_eV": 0.77, "magnetic_order": "none"}, "notes_on_the_results": {"notes": ["With 2% less and more volume (steps of 0.02 in ln V), and the shape and atoms relaxed, the pressure changes by +1.14 and −1.04 GPa, which is a bulk modulus of 54.5 GPa. Each 1% of volume changes a by 0.33% and c by 0.35%.", "The r²SCAN+rVV10 gap changes by −32 meV when squeezed and by +28 meV when stretched, so dE/d ln V is 1.51 eV and dE/dP is −27.6 meV per GPa.", "The least direct gap changes by −56 meV when squeezed and by +47 meV when stretched, so its dE/d ln V is 2.57 eV and its dE/dP is −47.2 meV per GPa.", "The remaining notes are on the crystal's structure and ground state.", "At its size, the gap in r²SCAN+rVV10 is typically 20 to 40% too narrow, by our tests, and can be under half the real one."]}, "run_times": {"this_property": ["r²SCAN+rVV10 relaxation in a fixed cell, 5 runs (7 atoms, 200 k-points): from 7 s (1 step) to 12 s (3 steps) on 16 vCPUs (AMD EPYC), summing to 46 s.", "r²SCAN+rVV10 single point with band energies, 3 runs (7 atoms, 100 k-points, bands at 29 k-points): 14 to 16 s each on 4 vCPUs (AMD EPYC), summing to 45 s.", "Together these used 15 vCPU-minutes."]}}